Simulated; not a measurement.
{"formula": "Pd2In", "space_group": "C2/m", "property": "plasma frequency and Fermi velocity", "method": {"name": "r²SCAN", "program": "The DFT code and BoltzTraP2 26.3.1", "known_error": "In our tests on 28 metals, its plasma frequencies missed the measured ones by 13% in the median and were mostly too high, most of all in the magnets Fe and FeSn, at 1.7 and 2.6 times the measured."}, "notes": ["BoltzTraP2 interpolated the bands from 1700 irreducible k-points. The sums over the Fermi surface are at 300 K, without spin–orbit coupling. The plasma frequency is Drude's, unscreened. All electrons are taken to have one mean free path λ, which isn't calculated. Correlations that make electrons heavier are left out."], "structure": {"cell": {"a": 8.681, "b": 4.125, "c": 5.672, "beta": 102.99}, "sites": [["Pd", "2a", 0, 0, 0], ["Pd", "2c", 0, 0, 0.5], ["Pd", "4i", 0.3278, 0, 0.1848], ["In", "4i", 0.3467, 0, 0.6982]], "relaxed_in": "r²SCAN", "starting_structure": "a calculated one from the Alexandria database"}, "values": {"plasma_frequency_eV": 5.89, "rms_fermi_velocity_1e5_m_per_s": 9.21, "resistivity_times_mean_free_path_1e-16_ohm_m2": 13.5, "lowest_plasma_frequency_eV": 4.27, "highest_plasma_frequency_eV": 7.25, "resistivity_times_mean_free_path_along_best_axis_1e-16_ohm_m2": 9.16, "resistivity_times_mean_free_path_along_worst_axis_1e-16_ohm_m2": 23.7}, "ground_state": {"method": "r²SCAN", "program": "dft", "energy_above_hull_meV_per_atom": 0, "magnetic_order": "none"}, "notes_on_the_results": {"notes": ["The plasma frequency is 7.25 eV at 11° from a, 5.76 along b and 4.27 at 11° from the normal to the ab plane, with a root mean square of 5.89. On their own k-mesh, these sums have 0.26 states per eV and atom at the Fermi level.", "The resistivity times λ is 9.16 × 10⁻¹⁶ Ω m² at 10° from a, 14.0 along b and 23.7 at 10° from the normal to the ab plane, with a harmonic mean of 13.5."]}, "run_times": {"this_property": ["r²SCAN single point with band energies (6 atoms, 480 k-points, bands at 224 k-points): 24 s on 4 vCPUs (AMD EPYC).", "r²SCAN single point with band energies, 5 runs (6 atoms, 480 k-points): from 10 s (bands at 320 k-points) to 12 s (bands at 850 k-points) on 16 vCPUs (AMD EPYC), summing to 56 s.", "BoltzTraP2, band interpolation and Boltzmann transport, 3 runs (6 atoms): from 9 s (4 bands, 224 irreducible k-points) to 23 s (5 bands, 1,700 irreducible k-points) on 4 vCPUs (AMD EPYC), summing to 44 s.", "Together these used 19 vCPU-minutes."]}}